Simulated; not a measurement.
{"material": "amorphous SiO₂/largely crystalline HfO₂ with an oxide layer of 50% Be and 50% Ge", "family": "dipole layers between amorphous silica and largely crystalline hafnia", "design": {"dopant": "Be", "codopant": "Ge", "share": 50}, "added_cations_1e14_per_cm2": {"Be": 3.63, "Ge": 3.63}, "method": "Learned potentials made this structure. NEP89 quenched the two films, and PET-MAD relaxed them, and then, with every mass set to 25 u, melted the middle of the stack at 5000 K, held it at 3200 K for 4.5 ps, cooled it to 1400 K in 9 ps and then to 100 K, and relaxed it. r²SCAN at 500 eV (PAW, Γ point, dipole correction) then relaxed it for up to 12 steps, towards 0.12 eV/Å. Atoms tagged 0 stayed where the potentials put them, and those tagged 2 moved as one body. The undoped stacks' and crystalline oxides' values were calculated beforehand in the DFT code, with the same PAW files. A threshold shift is the vacuum step of a blank, which is the same stack with a layer of HfO₂, less this stack's.", "check_against_measurements": "This method missed its check: for six elements, differences between mean shifts were 0.32 V off, where 0.25 was allowed and predicting no change gives 0.44. That supports a large change's direction, and not its size. The other quantities are unchecked. No measured shift was compared for Be. No measured shift was compared for Ge.", "limits": "There is no silicon channel, gate metal or fixed charge, and the layer was put at the interface by hand. The potentials have no explicit long-range electrostatics. PET-MAD's energies favour large dipoles more than r²SCAN's do, so it probably exaggerates differences between layers. The slab's free faces can set its gap. The melt's height is fixed by an assumed volume for each oxide, which the added thickness mostly repeats.", "note": "This is one small glass. Its step scatters from glass to glass by 0.6 to 1.2 V, depending on the layer, so only the mean of many is a prediction. A state's shares are as the DFT code divides it among the atoms, and another division would give other shares.", "zero_of_the_shifts": "The blank only adds HfO₂ to HfO₂, which should shift nothing, yet its vacuum step lies 0.26 ± 0.05 V from that of the stack with no layer, for an unknown cause. So the zero of these shifts is unsure by about that much, and those from the blank were mostly more negative than the measured ones.", "threshold_shift_of_all_cells_V": {"mean": 0.158, "standard_error": 0.072, "cells": 126, "mean_from_the_stack_with_no_layer": 0.423}, "r2SCAN": {"vacuum_step_hafnia_less_silica_eV": -1.962, "slab_gap_eV": 3.948, "highest_filled_state_shares": {"O": 0.94, "Si": 0.03, "Hf": 0.0, "Ge": 0.0, "Be": 0.02}, "lowest_empty_state_shares": {"O": 0.41, "Si": 0.0, "Hf": 0.59, "Ge": 0.0, "Be": 0.0}, "threshold_shift_V": 0.171, "largest_force_left_eV_per_angstrom": 0.106, "dopants": {"Be": {"effective_coordination_number": 3.08, "oxygen_bond_angstrom": 1.555, "share_of_its_oxygens_on_Si": 0.5, "share_of_its_oxygens_on_Hf": 0.58}, "Ge": {"effective_coordination_number": 4.2, "oxygen_bond_angstrom": 1.764, "share_of_its_oxygens_on_Si": 0.31, "share_of_its_oxygens_on_Hf": 0.62}}, "Si_O_Si_bridges": 43, "oxygens_on_one_Si": 10, "O_O_bonds": 0}, "structure_from_the_learned_potentials": {"cell_angstrom": [10.5, 10.5, 29.0], "elements": "O O Si O Si O Si O O O O Si O Si O O Si O O O O O O Si O O O O Si O O O Si Si Si O O Si O O Si O Si O O Si Si O O Si O Si Si O Si Si O O O O O O O O O O O Si O O Si Si Hf O O Hf O Hf Hf O O O O O O Hf O Hf O O O O O Hf Hf O Hf Hf O O Hf Hf O O Hf Hf Hf O O Hf O Hf O O O O O O Hf Hf O O O Hf O Hf O O O O O O O O O O O O Hf O O O Hf Hf Ge Ge Be O O Be O O O O Ge Be O O O Be O Ge O O", "tags": "11100011000100101010111111001111011110100100110001010000101110011011010122222211221222221121222212211121121121211122221212121121112111112112112111111111111111111111", "positions_angstrom": [[7.001, 2.621, 10.367], [3.042, 5.66, 10.216], [10.244, 5.427, 12.11], [10.055, 2.446, 9.286], [4.059, 4.326, 6.336], [10.076, 6.903, 8.128], [2.153, 6.648, 11.102], [6.854, 0.492, 11.728], [9.13, 8.247, 6.25], [6.52, 6.773, 8.091], [8.006, 0.011, 6.182], [4.296, 8.644, 10.852], [5.602, 4.932, 6.27], [1.937, 6.441, 6.028], [1.182, 7.451, 10.077], [5.473, 0.71, 6.919], [6.111, 4.651, 12.534], [7.048, 4.171, 8.323], [6.931, 7.626, 12.546], [9.766, 10.467, 8.034], [9.129, 0.406, 10.478], [5.482, 7.854, 10.109], [3.689, 9.577, 9.673], [3.415, 0.673, 9.736], [4.798, 3.868, 9.844], [9.377, 6.767, 12.024], [3.003, 5.303, 5.49], [2.064, 6.485, 7.654], [8.474, 0.332, 11.937], [1.022, 8.655, 19.443], [1.99, 3.433, 9.579], [4.816, 5.454, 12.948], [3.913, 1.186, 6.763], [8.316, 7.902, 11.735], [6.418, 4.005, 9.811], [4.812, 9.5, 12.118], [1.307, 5.942, 12.285], [9.46, 9.825, 6.544], [6.738, 5.03, 11.071], [7.665, 1.368, 8.376], [1.809, 9.397, 6.286], [8.068, 7.923, 10.124], [6.841, 5.403, 7.268], [6.835, 9.361, 8.295], [8.811, 9.306, 12.359], [0.522, 3.277, 10.286], [6.793, 7.977, 9.15], [0.389, 10.054, 5.76], [3.007, 0.001, 6.053], [3.438, 1.751, 14.625], [3.948, 2.685, 6.044], [3.315, 4.34, 9.375], [1.074, 7.456, 8.489], [0.328, 6.162, 5.723], [9.141, 1.09, 9.05], [9.542, 6.713, 6.601], [3.138, 1.921, 13.035], [3.537, 4.511, 7.817], [4.694, 1.342, 10.484], [5.776, 2.926, 12.531], [10.255, 4.668, 10.654], [3.166, 1.264, 8.208], [1.465, 8.93, 7.849], [0.856, 2.694, 11.761], [3.218, 7.718, 11.643], [2.218, 7.992, 5.524], [0.911, 0.593, 13.228], [6.001, 1.777, 11.308], [8.254, 5.712, 6.488], [2.18, 0.807, 10.763], [6.946, 0.243, 7.425], [1.796, 1.435, 12.216], [9.812, 8.771, 23.072], [2.808, 2.273, 21.504], [8.057, 4.677, 23.499], [8.061, 0.863, 21.984], [9.807, 2.276, 21.501], [4.559, 0.863, 21.987], [4.698, 7.732, 16.454], [7.886, 1.389, 19.847], [2.809, 7.521, 21.487], [1.06, 9.915, 23.504], [7.388, 8.798, 19.239], [8.063, 9.92, 23.505], [9.811, 4.994, 21.684], [6.311, 8.772, 23.076], [6.309, 10.248, 21.695], [1.062, 6.109, 21.967], [6.896, 4.353, 18.594], [0.688, 9.966, 16.049], [4.557, 9.919, 23.51], [1.036, 1.076, 19.944], [9.815, 7.522, 21.484], [2.811, 3.527, 23.085], [6.31, 3.53, 23.08], [8.058, 2.234, 23.456], [6.206, 6.992, 19.334], [9.809, 3.528, 23.083], [9.812, 10.248, 21.688], [4.446, 6.083, 19.896], [6.591, 0.746, 15.791], [8.661, 5.196, 18.005], [4.562, 2.232, 23.46], [10.197, 1.77, 17.346], [5.972, 10.096, 18.754], [1.06, 0.862, 21.983], [9.777, 1.903, 19.368], [7.465, 2.443, 15.009], [1.06, 7.473, 23.443], [9.529, 8.218, 19.363], [1.061, 4.671, 23.5], [2.777, 4.843, 18.791], [9.589, 6.994, 17.884], [6.467, 10.168, 14.191], [6.31, 4.995, 21.679], [8.063, 7.479, 23.438], [6.306, 2.274, 21.5], [2.812, 4.992, 21.686], [2.716, 7.793, 19.302], [8.061, 6.112, 21.965], [1.569, 6.06, 19.756], [4.562, 4.676, 23.501], [8.098, 6.353, 19.841], [2.81, 8.77, 23.075], [3.306, 0.16, 15.049], [0.768, 3.284, 16.424], [1.056, 2.228, 23.457], [4.203, 3.373, 19.214], [3.383, 6.434, 17.708], [1.565, 5.061, 16.881], [6.312, 7.525, 21.486], [2.869, 0.648, 17.746], [6.193, 6.821, 17.372], [5.004, 2.148, 14.945], [9.565, 10.162, 18.598], [9.67, 3.834, 18.922], [4.564, 7.478, 23.438], [9.188, 4.436, 16.152], [6.155, 2.725, 19.347], [2.81, 10.246, 21.691], [4.69, 8.589, 19.169], [4.742, 0.899, 19.87], [4.561, 6.111, 21.966], [2.855, 1.73, 19.326], [9.828, 0.078, 16.927], [2.386, 10.139, 16.434], [6.19, 2.942, 14.205], [5.112, 7.794, 14.436], [8.363, 10.44, 16.092], [10.24, 1.456, 13.675], [2.89, 8.594, 17.034], [5.608, 9.619, 16.821], [2.384, 2.59, 15.538], [6.262, 1.466, 17.774], [8.748, 3.671, 14.564], [2.591, 6.018, 16.366], [1.746, 3.136, 18.419], [8.918, 1.444, 12.958], [3.545, 6.306, 15.276], [4.368, 6.418, 14.012], [10.216, 2.562, 14.788], [5.918, 8.847, 13.286], [9.669, 4.576, 13.333], [7.044, 4.469, 13.881]]}, "structure_after_r2SCAN": {"cell_angstrom": [10.5, 10.5, 29.0], "elements": "O O Si O Si O Si O O O O Si O Si O O Si O O O O O O Si O O O O Si O O O Si Si Si O O Si O O Si O Si O O Si Si O O Si O Si Si O Si Si O O O O O O O O O O O Si O O Si Si Hf O O Hf O Hf Hf O O O O O O Hf O Hf O O O O O Hf Hf O Hf Hf O O Hf Hf O O Hf Hf Hf O O Hf O Hf O O O O O O Hf Hf O O O Hf O Hf O O O O O O O O O O O O Hf O O O Hf Hf Ge Ge Be O O Be O O O O Ge Be O O O Be O Ge O O", "tags": "11100011000100101010111111001111011110100100110001010000101110011011010122222211221222221121222212211121121121211122221212121121112111112112112111111111111111111111", "positions_angstrom": [[6.979, 2.559, 10.352], [3.031, 5.635, 10.22], [10.247, 5.366, 12.168], [10.055, 2.446, 9.286], [4.059, 4.326, 6.336], [10.076, 6.903, 8.128], [2.138, 6.624, 11.103], [6.848, 0.399, 11.693], [9.13, 8.247, 6.25], [6.52, 6.773, 8.091], [8.006, 0.011, 6.182], [4.294, 8.608, 10.853], [5.602, 4.932, 6.27], [1.937, 6.441, 6.028], [1.174, 7.432, 10.08], [5.473, 0.71, 6.919], [6.16, 4.502, 12.562], [7.048, 4.171, 8.323], [6.923, 7.542, 12.552], [9.766, 10.467, 8.034], [9.134, 0.379, 10.466], [5.494, 7.835, 10.119], [3.703, 9.534, 9.659], [3.413, 0.626, 9.716], [4.796, 3.84, 9.844], [9.338, 6.676, 12.054], [3.003, 5.303, 5.49], [2.064, 6.485, 7.654], [8.465, 0.259, 11.914], [1.041, 8.279, 19.508], [1.989, 3.413, 9.589], [4.86, 5.295, 12.968], [3.913, 1.186, 6.763], [8.304, 7.831, 11.741], [6.419, 3.96, 9.81], [4.802, 9.439, 12.146], [1.3, 5.924, 12.299], [9.46, 9.825, 6.544], [6.772, 4.929, 11.104], [7.665, 1.368, 8.376], [1.809, 9.397, 6.286], [8.065, 7.886, 10.128], [6.841, 5.403, 7.268], [6.835, 9.361, 8.295], [8.809, 9.24, 12.346], [0.535, 3.231, 10.315], [6.793, 7.977, 9.15], [0.389, 10.054, 5.76], [3.007, 0.001, 6.053], [3.458, 1.515, 14.641], [3.948, 2.685, 6.044], [3.314, 4.32, 9.375], [1.074, 7.456, 8.489], [0.328, 6.162, 5.723], [9.141, 1.09, 9.05], [9.542, 6.713, 6.601], [3.149, 1.742, 13.059], [3.537, 4.511, 7.817], [4.689, 1.29, 10.469], [5.801, 2.788, 12.555], [10.249, 4.595, 10.722], [3.166, 1.264, 8.208], [1.465, 8.93, 7.849], [0.898, 2.622, 11.777], [3.216, 7.68, 11.639], [2.218, 7.992, 5.524], [0.889, 0.47, 13.182], [6.002, 1.691, 11.29], [8.254, 5.712, 6.488], [2.178, 0.739, 10.741], [6.946, 0.243, 7.425], [1.801, 1.326, 12.21], [9.809, 8.389, 23.121], [2.806, 1.892, 21.552], [8.055, 4.296, 23.548], [8.058, 0.482, 22.032], [9.804, 1.894, 21.549], [4.556, 0.482, 22.036], [4.755, 7.466, 16.49], [7.874, 0.967, 19.887], [2.806, 7.14, 21.536], [1.057, 9.534, 23.553], [7.417, 8.451, 19.298], [8.06, 9.538, 23.554], [9.808, 4.612, 21.733], [6.308, 8.39, 23.125], [6.306, 9.866, 21.743], [1.059, 5.727, 22.016], [6.873, 4.025, 18.665], [0.747, 9.667, 16.025], [4.554, 9.537, 23.558], [1.043, 0.723, 19.989], [9.812, 7.14, 21.533], [2.808, 3.145, 23.134], [6.307, 3.148, 23.129], [8.055, 1.852, 23.505], [6.209, 6.661, 19.376], [9.806, 3.146, 23.131], [9.809, 9.866, 21.737], [4.447, 5.742, 19.946], [6.623, 0.543, 15.825], [8.652, 4.845, 18.081], [4.559, 1.85, 23.509], [10.26, 1.428, 17.365], [6.024, 9.782, 18.794], [1.058, 0.481, 22.031], [9.773, 1.49, 19.386], [7.48, 2.266, 15.065], [1.057, 7.091, 23.491], [9.541, 7.867, 19.407], [1.058, 4.29, 23.549], [2.819, 4.515, 18.802], [9.617, 6.626, 17.968], [6.477, 10.018, 14.204], [6.307, 4.613, 21.728], [8.06, 7.098, 23.487], [6.303, 1.892, 21.549], [2.809, 4.61, 21.735], [2.748, 7.449, 19.363], [8.058, 5.73, 22.014], [1.608, 5.69, 19.8], [4.559, 4.294, 23.55], [8.092, 5.99, 19.898], [2.807, 8.388, 23.124], [3.371, -0.087, 15.046], [0.773, 3.0, 16.465], [1.053, 1.847, 23.506], [4.216, 3.028, 19.273], [3.428, 6.154, 17.759], [1.662, 4.736, 16.897], [6.309, 7.143, 21.535], [2.883, 0.349, 17.761], [6.23, 6.516, 17.416], [5.015, 1.949, 14.966], [9.605, 9.797, 18.573], [9.649, 3.426, 18.931], [4.561, 7.097, 23.487], [9.195, 4.194, 16.213], [6.154, 2.385, 19.408], [2.807, 9.865, 21.74], [4.727, 8.262, 19.208], [4.745, 0.544, 19.912], [4.558, 5.729, 22.014], [2.852, 1.4, 19.359], [9.876, -0.249, 16.903], [2.444, 9.86, 16.418], [6.212, 2.736, 14.231], [5.09, 7.633, 14.451], [8.386, 10.207, 16.101], [10.232, 1.334, 13.643], [2.948, 8.317, 17.022], [5.68, 9.338, 16.864], [2.379, 2.278, 15.59], [6.278, 1.175, 17.825], [8.77, 3.514, 14.576], [2.689, 5.708, 16.408], [1.756, 2.821, 18.477], [8.9, 1.383, 12.936], [3.64, 6.012, 15.323], [4.42, 6.224, 14.049], [10.228, 2.393, 14.79], [5.876, 8.715, 13.306], [9.727, 4.512, 13.422], [7.103, 4.296, 13.901]]}, "run_times": ["melt and quench of 2 cells with the learned potential PET-MAD, 64 runs (164 atoms): 3,076 to 6,267 s each on 4 vCPUs (AMD EPYC).", "r²SCAN relaxation, 128 runs (164 atoms): 103 to 547 s each on 16 vCPUs (AMD EPYC, Intel Xeon).", "HSE06 single point, 4 runs (164 atoms): 415 to 1,285 s each on 16 vCPUs (AMD EPYC, Intel Xeon)."]}